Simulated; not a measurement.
{"material": "amorphous Ni₆₆Si₃₄", "nominal_atomic_percent": {"Ni": 66.0, "Si": 34.0}, "how_its_cells_were_made": "The learned potential PET-MAD-S 1.6 cooled 6 melts of about 100 atoms (starting temperature 1600 to 2100 K) at 18 to 68 K/ps, with its pressure corrected to DFT's, to 45% of their starting temperature, and then to 300 K in a few ps. VASP, in r²SCAN at one k-point, without spin, then relaxed each glass's atoms and volume at 0 K. So fast a quench leaves more disorder than a real glass has, and the composition may really crystallise or unmix.", "cell": "Number 4 of 5. One cell's values scatter about the glass's.", "atoms_in_the_cell": {"Ni": 66, "Si": 34}, "structure": {"method": "A learned potential's quench, relaxed in r²SCAN by VASP.", "cubic_cell_side_angstrom": 10.322, "positions_angstrom": {"Ni": [[3.07, 1.99, 5.03], [6.89, 2.5, 3.18], [4.04, 8.93, 6.06], [7.78, 9.44, 8.78], [5.87, 7.9, 9.42], [8.86, 8.85, 0.8], [1.2, 7.25, 7.21], [10.21, 2.15, 9.65], [4.93, 5.81, 8.5], [7.53, 10.13, 6.4], [2.64, 4.24, 3.81], [0.81, 1.13, 7.37], [3.64, 7.74, 0.03], [2.22, 0.29, 2.31], [7.82, 0.45, 2.06], [1.36, 2.62, 1.18], [7.53, 6.54, 1.23], [5.27, 0.61, 5.47], [3.19, 0.65, 7.2], [1.85, 9.38, 8.59], [6.36, 8.8, 4.79], [3.14, 5.3, 10.18], [1.33, 5.09, 1.58], [10.15, 8.03, 9.13], [4.08, 2.05, 2.67], [8.64, 1.55, 7.84], [3.59, 6.17, 2.18], [1.26, 5.15, 5.79], [6.62, 4.51, 4.83], [0.2, 3.67, 7.7], [7.06, 5.26, 9.49], [9.53, 5.65, 8.9], [8.3, 4.23, 6.87], [0.1, 7.54, 5.05], [6.72, 6.61, 3.62], [1.03, 0.28, 4.65], [9.03, 5.49, 4.6], [7.74, 1.25, 10.09], [1.43, 8.96, 0.58], [10.29, 0.52, 1.16], [9.23, 7.35, 2.88], [9.32, 4.62, 0.81], [7.04, 2.29, 5.92], [5.49, 4.41, 2.5], [4.46, 7.8, 3.92], [4.76, 2.48, 6.86], [5.48, 10.21, 2.81], [10.18, 3.78, 3.06], [5.46, 6.65, 6.03], [9.49, 1.44, 3.54], [5.47, 7.93, 1.66], [4.52, 1.47, 9.22], [2.24, 2.64, 9.03], [1.35, 7.34, 2.29], [4.16, 10.13, 0.69], [7.21, 3.43, 0.86], [2.19, 8.49, 4.24], [2.28, 5.12, 8.0], [9.79, 9.24, 6.93], [7.49, 6.63, 7.44], [8.93, 9.44, 4.38], [3.88, 4.66, 6.08], [4.92, 3.56, 0.26], [3.55, 7.5, 7.89], [0.54, 2.74, 5.3], [6.45, 2.99, 8.62]], "Si": [[6.29, 0.9, 7.86], [6.1, 4.6, 7.05], [1.54, 2.18, 3.35], [4.21, 9.54, 8.76], [4.12, 3.76, 8.53], [7.36, 8.6, 2.68], [6.08, 8.54, 7.2], [8.55, 3.52, 9.14], [7.86, 4.76, 2.7], [0.94, 4.34, 9.8], [4.6, 5.6, 4.14], [8.08, 7.51, 5.38], [2.24, 3.06, 6.79], [2.11, 0.76, 10.24], [0.84, 5.77, 3.71], [1.72, 9.33, 6.36], [9.45, 0.97, 5.83], [10.05, 6.8, 0.76], [9.69, 6.08, 6.73], [3.61, 10.24, 4.17], [1.79, 7.02, 9.39], [0.26, 9.31, 2.82], [3.23, 3.9, 1.65], [5.05, 2.92, 4.59], [9.12, 2.39, 1.46], [7.21, 0.58, 4.27], [9.94, 10.27, 9.18], [3.31, 8.56, 2.13], [5.31, 5.92, 0.55], [8.07, 7.32, 9.52], [5.76, 1.59, 1.08], [8.67, 3.26, 4.75], [2.98, 6.81, 5.75], [6.54, 9.64, 0.44]]}}, "density": {"method": "The volume that VASP's r²SCAN gave after the learned potential's quench.", "known_error": "Against 31 measured amorphous metals it was 3% high on average, and its root-mean-square error in a change was 9%.", "g_per_cm3": 7.29}, "resistivity": {"method": "Calculated by the Kubo–Greenwood formula, in r²SCAN without spin, by our plane-wave PAW DFT code, at 500 eV on a shifted 3×3×3 mesh. The formula's delta function is broadened to a half-width of 0.1 eV at 1/e of its height. The conductivity is averaged over the axes. The structure is VASP's relaxed one, with no thermal motion, so the temperature enters only by the Fermi function. Spin–orbit coupling, localisation beyond the cell, and a real sample's impurities, voids and surfaces are left out.", "known_error": "It narrowly missed our bar on 93 measured amorphous metals with under 40% of Mn, Fe and Co. It was about 10% low on average, and the root-mean-square error of the logarithm was 26% (32% among films), against 53% for one constant. By a split made afterwards, the 71 that are based on transition metals give 21% against 28%, with 83% of clearly different pairs in the right order, where our bar is 85%. All ten that measure over 300 µΩ cm came out at 0.4 to 0.7 of that. Only one of the 93 held nitrogen, and none was a boride or phosphide of an early transition metal.", "cautions": ["Some of these results are doubtful; see the notes after them."], "at_300_k_microohm_cm": 145.0, "at_other_broadenings_microohm_cm": {"0.05 eV": 166.0, "0.2 eV": 147.0, "0.4 eV": 158.0}, "notes_on_the_results": {"cautions": ["In this cell, the program found no broadening at which the conductivity is level at 300 K.", "Among the checked alloys that were calculated at 100 to 200 µΩ cm, one constant did as well as this method (22%), so a small difference from another such alloy may not be real."]}}, "density_of_states": {"method": "Our sums over the same levels, in r²SCAN without spin, by our plane-wave PAW DFT code, each broadened by exp(−x²/s²) with s = 0.15 eV, and counting both spins.", "known_error": "It wasn't checked against measurements. A measured Sommerfeld coefficient is larger than the bare one, by the electrons' coupling to vibrations and spins.", "at_the_fermi_level_per_ev_and_atom": 0.45}, "run_times": ["r²SCAN ground state and Kubo–Greenwood sums in our DFT code (100 atoms): 143 s on 16 vCPUs (AMD EPYC)."]}